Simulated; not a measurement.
{"formula": "Hf4RhN2", "space_group": "Cmcm", "property": "orbital make-up of the electronic states", "method": {"name": "r²SCAN, with Löwdin's projections of the states", "program": "our DFT code", "known_error": "In our tests on 61 crystals, our DFT code and VASP agreed within 0.05 eV on a centre and 1 point on a share nine times in ten, but another choice of orbitals often changes a share by 10 to 60% of itself, and typically moves a centre by 0.1 eV, or by 0.3 for an early metal's d and 0.7 for a metal's p."}, "notes": ["Our DFT code projects the states on free atoms' orbitals, made orthogonal by Löwdin's method, and our own script averages over energy, so counts and shares are approximate.", "A shell's centre is the mean energy of the middle 80% of its filled states, over all its element's atoms, and its marks are the means around their 10% and 90% points. Its count includes its share of the bonds, so a formally empty shell has one too.", "What a shell has below the lowest energy that is counted, as in the 2s bands of N, O and F, is left out, so its count can be short.", "Energies are from the Fermi level, and states are counted down to −12 eV. A shell may have gaps between its marks, so its centre is a mean and needn't be a level. Weight in a distant band can pull a mark far out, and the centre too.", "Densities of states are of both spins, and are converged to about 5%, except beside narrow peaks and in dips. Those at the Fermi level are averaged over about 0.1 eV, so beside a steep edge they take in its tail.", "The rest of the states lies in shells that aren't named, such as most elements' outer s, or in no orbital, as between the atoms. Most metals' empty p shells aren't projected on, so their neighbours' counts and shares take in part of that weight.", "These states are calculated without spin–orbit coupling, which would split Hf 5d."], "structure": {"cell": {"a": 3.265, "b": 11.018, "c": 11.643}, "sites": [["Hf", "4a", 0, 0, 0], ["Hf", "4c", 0, 0.4253, 0.25], ["Hf", "8f", 0, 0.2673, 0.6092], ["Rh", "4c", 0, 0.1095, 0.25], ["N", "8f", 0, 0.3661, 0.0582]], "relaxed_in": "r²SCAN", "starting_structure": "a calculated one from the Alexandria database"}, "values": {"filled_shells": {"Hf 5d": {"electrons_per_atom": 2.7, "centre_eV": -2.95, "lower_mark_eV": -6.1, "upper_mark_eV": -0.5}, "Rh 4d": {"electrons_per_atom": 8.2, "centre_eV": -3.34, "lower_mark_eV": -4.3, "upper_mark_eV": -2.0}, "N 2p": {"electrons_per_atom": 4.1, "centre_eV": -5.26, "lower_mark_eV": -6.7, "upper_mark_eV": -3.3}}, "states_at_the_fermi_level_per_eV_per_atom": 0.39, "mean_states_per_eV_per_atom_in_ranges_from_the_fermi_level": {"−1.5 to 0 eV": 0.53, "−0.3 to 0 eV": 0.45, "0 to 0.3 eV": 0.37, "0 to 1.5 eV": 0.41}, "shares_at_the_fermi_level_percent": {"Hf 5d": 66, "Rh 4d": 18, "N 2p": 5, "the rest": 11}, "states_at_the_fermi_level_per_eV_per_atom_of_its_element": {"Hf 5d": 0.45, "Rh 4d": 0.49, "N 2p": 0.069}}, "ground_state": {"method": "r²SCAN", "program": "our DFT code", "energy_above_hull_meV_per_atom": 26, "magnetic_order": "none"}, "notes_on_the_results": {"notes": ["Within 1.5 eV of the Fermi level the density of states, per eV and atom and averaged over about 0.1 eV, is highest (0.81) at −1.15 eV. It stays above half of that from −1.78 to −0.68 eV, which reaches beyond those 1.5 eV. Within 1.5 eV of the Fermi level it is lowest (0.31) at +0.85 eV."]}, "run_times": {"this_property": ["Our DFT code, r²SCAN single point with density of states (14 atoms, 363 k-points, 2,646-point k-mesh for the density of states): 61 s on 16 vCPUs (AMD EPYC)."]}}